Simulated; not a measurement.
{"formula": "Cd3Te2Se", "space_group": "Cc", "property": "point defect", "of": {"defect": "Se vacancy"}, "method": {"name": "HSE06 supercell at one k-point, with the atoms held where r²SCAN+rVV10 left them after a search in PBEsol, and corrected for its size", "program": "VASP 6.6.1, with our DFT code for the band gap and the permittivities, and pydefect 0.10.1 for the correction", "known_error": "Seven anion vacancies' levels were 0.5 eV from measured ones on average."}, "notes": ["Charges from +2 to −2 were calculated, in a supercell of 48 atoms whose images lie 11.9 Å apart. There, at one mean-value k-point, away from Γ, VASP relaxed 13 defect structures with PBEsol, and then, with r²SCAN+rVV10, the best at each charge that the defect held. A relaxation stops, often at its first step in the second functional, once it is predicted to gain under 4 meV more in the first or 8 meV in the second, and that gain is counted. One that runs out of steps may have up to 50 meV left. The size correction (after Kumagai and Oba) uses a static permittivity of 10.4.", "The remaining notes are on the crystal's structure and ground state.", "Without spin–orbit coupling, a narrow gap in r²SCAN+rVV10 of a compound of Sb, Te, Hg or Tl can be too wide as well as too narrow.", "With spin–orbit coupling a gap in r²SCAN+rVV10 is usually too narrow, so it needn't be nearer the real one than the gap without."], "values": {"host_band_gap_eV": 1.47, "stable_charges": [2, 0], "transition_levels": [{"charges": "+2/0", "above_valence_band_eV": 0.95, "below_conduction_band_eV": 0.52}]}, "structure": {"cell": {"a": 7.808, "b": 13.531, "c": 7.801, "beta": 109.37}, "sites": [["Cd", "4a", 0, 0.0756, 0], ["Cd", "4a", 0.0038, 0.2404, 0.5182], ["Cd", "4a", 0.0236, 0.4164, 0.0196], ["Te", "4a", 0.3831, 0.0846, 0.1373], ["Te", "4a", 0.3844, 0.2533, 0.6368], ["Se", "4a", 0.3839, 0.42, 0.138]], "relaxed_in": "r²SCAN+rVV10", "starting_structure": "a calculated one from the Alexandria database"}, "ground_state": {"method": "r²SCAN+rVV10", "program": "our DFT code", "energy_above_hull_meV_per_atom": 7, "magnetic_order": "none"}, "notes_on_the_results": {"notes": ["VASP then ran HSE06 on four of the defect's structures and on the perfect cell, with the atoms held. Those are the states that were stable in r²SCAN or might become so, and the hybrid hasn't tested any other charge. The valence-band top is the perfect cell's highest level, moved by r²SCAN's step from its k-point to the true top, and the gap of 1.5 eV is HSE06's by our DFT code. These values leave out spin–orbit coupling, which narrows the ground state's gap by 0.21 eV.", "As the Fermi level rises through the gap, the defect's charge goes from +2 to 0. (+2/0) lies 0.95 eV above the valence-band top and 0.52 eV below the conduction-band bottom. It takes more than one electron at once (negative U), and there the charge +1 lies 0.46 eV higher by a hydrogen-like estimate. No negative state was found to be stable in the gap (though the crossing (0/−1) lies only 0.39 eV inside the conduction band).", "Counting from the valence-band top, the study from r²SCAN+rVV10's energies, in the same gap, has (+2/0) at 0.70 eV.", "At a charge of +2, its 4 nearest Cd (at first 2.66 Å away) move about 0.75 Å outwards. At a charge of 0, its 4 nearest Cd (at first 2.66 Å away) move by up to 0.8 Å outwards and 0.6 Å inwards."]}, "run_times": {"this_property": ["Our DFT code, r²SCAN single point, 2 runs (12 atoms): 49 s (3×3×3 k-mesh) and 52 s (108 k-points) on 4 vCPUs.", "Our DFT code, r²SCAN single point with band energies, 2 runs (12 atoms, 3×3×3 k-mesh): 15 s (bands at 5 k-points) and 65 s (bands at 80 k-points) on 4 vCPUs.", "Our DFT code, HSE06 single point (12 atoms, 36 k-points): 3.1 min on 16 vCPUs (AMD EPYC).", "Our DFT code, r²SCAN single point with band energies (12 atoms, 60 k-points, bands at 4 k-points): 60 s on 4 vCPUs (Intel Xeon Platinum 8259CL).", "Our DFT code, r²SCAN DFPT Γ-point phonons, permittivity and Born charges with their ground state (12 atoms, 4×4×4 k-mesh, 6×6×6 k-mesh for the density and further k-points of its own for the field's response): 17 s on one H100 GPU.", "pydefect, finite-size charge corrections, 16 runs: 2 to 3 s each on 4 vCPUs (Intel Xeon), summing to 33 s.", "Its runs, timed or not, include those on the perfect crystal, and the semilocal search for the defect's structures."]}}